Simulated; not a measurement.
{"series": "Loss of a proton from Ba(II) with 1 × oxalate, at a net charge of q", "what_changes": "the net charge q, by protons", "about": "These values are gathered from the members' own records, and the series may have further members that aren't given here. A pair of members is compared in the methods that have both. The methods disagree on it if two put it in opposite orders, each by more than any stated margin, and it's otherwise too close to tell if one is within that margin. Signs are counted likewise. A percentage is null where the mean size is within the margin. Agreement between methods doesn't show that they're right.", "quantities": [{"quantity": "pKa, with 12 outer waters", "methods_and_checks": ["Single points in def2-TZVPD and SMD water, with any CCSD(T) in a local approximation (DLPNO) and near its basis limit, on B3LYP-D4's structures and vibrations of the lowest forms that a learned potential proposed, at 25 °C. Any CCSD(T) has ωB97M-V's outer waters. All methods share their arrangements, which scatter by about 6 kJ/mol a solute, so small differences between members may be chance. Against 183 pKa values of complexes and oxoacids that were measured, or follow from measured constants, ωB97M-V's values with 12 outer waters were 1.6 powers of ten off on average (26% of their mean size), with a mean error of −0.3. The other methods' average misses were: PBE0-D3(BJ) 2.2, r²SCAN-D4 2.6, CCSD(T) 2.1 (on 81). Between like-charged cases that differ only in the ion or the ligand, the 1548 changes were off by 55% of their measured mean size, and 90% of the 1221 of a power of ten or more had the right sign. Within one oxidation state, the 563 changes were off by 80% of their measured mean size, and 85% of the 362 of a power of ten or more had the right sign. The check of ωB97M-V, whose marks were 2 powers of ten, 50% and 85%, was missed. "]}, {"quantity": "pKa, with no outer waters", "methods_and_checks": ["Single points in def2-TZVPD and SMD water, with any CCSD(T) in a local approximation (DLPNO) and near its basis limit, on B3LYP-D4's structures and vibrations of the lowest forms that a learned potential proposed, at 25 °C. Each species' form was chosen by ωB97M-V, allowing for outer waters, and so needn't be its lowest without them, or in another method. Against 184 pKa values of complexes and oxoacids that were measured, or follow from measured constants, ωB97M-V's values with no outer waters were 3.7 powers of ten off on average (61% of their mean size), with a mean error of −1.6. The other methods' average misses were: PBE0-D3(BJ) 3.7, r²SCAN-D4 3.6, LC-ωPBE-D3(BJ) 3.8, CCSD(T) 4.3 (on 98). Between like-charged cases that differ only in the ion or the ligand, the 1583 changes were off by 91% of their measured mean size, and 87% of the 1256 of a power of ten or more had the right sign. Within one oxidation state, the 564 changes were off by 118% of their measured mean size, and 85% of the 363 of a power of ten or more had the right sign. The check of ωB97M-V, whose marks were 2 powers of ten, 50% and 85%, was missed. "], "members": [{"member": "q = +1", "note": "[Ba(C₂HO₄)(H₂O)₇]⁺ + H₂O ⇌ [Ba(C₂O₄)(H₂O)₈] + H⁺.", "ωB97M-V": 7.5, "PBE0-D3(BJ)": 9.2, "r²SCAN-D4": 7.7, "LC-ωPBE-D3(BJ)": 10.6}, {"member": "q = 0", "note": "[Ba(C₂O₄)(H₂O)₈] ⇌ [Ba(C₂O₄)(OH)(H₂O)₆]⁻ + H₂O + H⁺.", "ωB97M-V": 16.0, "PBE0-D3(BJ)": 17.6, "r²SCAN-D4": 16.6, "LC-ωPBE-D3(BJ)": 18.2}], "agreement": {"margin": 0.5, "all methods": {"on_each_member's_sign": {"agree": 2, "disagree": 0}, "on_each_pair's_order": {"agree": 1, "disagree": 0}}, "PBE0-D3(BJ) against ωB97M-V": {"on_each_member's_sign": {"agree": 2, "disagree": 0}, "on_each_pair's_order": {"agree": 1, "disagree": 0}, "mean_difference": 1.65, "mean_absolute_difference_as_percent_of_the_mean_size": 14.0, "mean_absolute_difference_in_changes_between_members_as_percent_of_their_mean_size": 1.2}, "r²SCAN-D4 against ωB97M-V": {"on_each_member's_sign": {"agree": 2, "disagree": 0}, "on_each_pair's_order": {"agree": 1, "disagree": 0}, "mean_difference": 0.4, "mean_absolute_difference_as_percent_of_the_mean_size": 3.4, "mean_absolute_difference_in_changes_between_members_as_percent_of_their_mean_size": 4.7}, "LC-ωPBE-D3(BJ) against ωB97M-V": {"on_each_member's_sign": {"agree": 2, "disagree": 0}, "on_each_pair's_order": {"agree": 1, "disagree": 0}, "mean_difference": 2.65, "mean_absolute_difference_as_percent_of_the_mean_size": 22.6, "mean_absolute_difference_in_changes_between_members_as_percent_of_their_mean_size": 10.6}}}]}